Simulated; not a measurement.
{"formula": "Ba3ScTi2O9", "space_group": "P-3m1", "property": "magnetic ground state among collinear orders", "method": {"name": "r²SCAN", "program": "dft", "known_error": "On oxides and halides that come out as metals without a U in our tests, it told rightly whether a magnet has a net moment or is an antiferromagnet in 25 of 44, and gave moments to 32 of 38 that have no magnetic order. Its competing phases and elements may have used any of our builds. Put on one zero, their energies agreed within 0.13 meV per atom in nine of ten, but about one magnetic run in fifty ended in another state."}, "notes": ["The moments are spins alone, and a site's is that within a sphere whose radius is about 0.4 of its atom's shortest bond.", "A label such as O1 counts that element's sites, in the structure's order.", "r²SCAN can give a metal moments that are too large, or that the real one lacks, and can choose the wrong order."], "caution": "Some of these results are doubtful; see the notes after them.", "structure": {"cell": {"a": 5.737, "c": 7.042}, "sites": [["Ba", "1a", 0, 0, 0], ["Ba", "2d", "1/3", "2/3", 0.3292], ["Sc", "1b", 0, 0, 0.5], ["Ti", "2d", "1/3", "2/3", 0.8257], ["O", "3e", 0.5, 0, 0], ["O", "6i", 0.1726, 0.8274, 0.6751]], "relaxed_in": "r²SCAN", "starting_structure": "a calculated one from the Alexandria database"}, "values": {"magnetic_order": "ferromagnetic", "kind_of_order_is_decided_in_this_method": false, "net_moment_μB_per_formula_unit": 1.0, "magnetisation_T": 0.058, "site_moments_μB": {"Ti": -0.03, "O1": 0.2, "O2": 0.08}, "spin_polarisation_at_fermi_level_percent": -96, "whole_band_gap_of_the_insulating_spin_eV": 3.15, "list_of_orders": [{"order": "parallel spins", "energy_meV_per_magnetic_atom": 0}, {"order": "spins opposed in all of the O1–O1 pairs at 7.04 Å", "energy_meV_per_magnetic_atom": 5.5}, {"order": "no moments", "energy_meV_per_magnetic_atom": 16.1}]}, "ground_state": {"method": "r²SCAN", "program": "dft", "energy_above_hull_meV_per_atom": 26}, "notes_on_the_results": {"notes": ["By their coarse meshes of k-points, the list's energies can be several meV off.", "The polarisation is averaged over about 0.1 eV, and is negative since it favours the minority spin.", "The magnetic order is undecided, since the lowest states are too close to rank with confidence. One of them has opposed spins and no net moment, and the values are for another.", "This is the lowest state found from nine collinear starts. The list's distances and energies, per magnetic atom, are from rougher runs with fewer k-points, on the structure relaxed from parallel spins. With the full k-points, and relaxed only where that promised a gain, the best other state lies 2.0 meV per magnetic atom higher. The atoms that count as magnetic here are 1/3 of the O.", "The ground state's Fermi level lies about 0.2 eV below a gap of about 2.7 eV, with 1 hole between them for every 15 atoms. It is a half-metal, with its gap in the majority spin. The crystal's carriers and moments are those of holes in its anions' p bands. A functional without exact exchange spreads such holes too far, and so can a hybrid on the same symmetric structure. A real crystal would probably trap them, on single anions or in bonds between two, and not be a magnetic metal."]}}